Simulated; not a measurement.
{"formula": "CaB5O8(OH)·H2O", "space_group": "P2_1/c", "property": "point defect", "of": {"defect": "Si on B's site", "site": ["B", "4e", 0.3239, 0.0491, 0.6478]}, "method": {"name": "HSE06 supercell at one k-point, with the atoms held where r²SCAN+rVV10 left them after a search in PBEsol, and corrected for its size", "program": "VASP 6.6.1, with our DFT code for the band gap and the permittivities, and pydefect 0.10.1 for the correction"}, "notes": ["Only the nearest neighbours are listed, so longer bonds may be left out.", "The remaining notes are on the crystal's structure and ground state.", "The gap in r²SCAN+rVV10 is typically 20 to 30% too narrow, by our tests."], "caution": "Some of these results are doubtful; see the notes after them.", "values": {"host_band_gap_eV": 7.33, "stable_charges": [1, -1], "transition_levels": [{"charges": "+1/-1", "above_valence_band_eV": 4.77, "below_conduction_band_eV": 2.55}]}, "structure": {"cell": {"a": 6.511, "b": 19.355, "c": 6.513, "beta": 119.4}, "sites": [["Ca", "4e", 0.1813, 0.1933, 0.0414], ["H", "4e", 0.1213, 0.0391, -0.0542], ["H", "4e", 0.1764, 0.5426, 0.093], ["H", "4e", 0.374, 0.0519, 0.1571], ["B", "4e", 0.0872, 0.155, 0.551], ["B", "4e", 0.2222, 0.6841, 0.3487], ["B", "4e", 0.3229, 0.6716, 0.0417], ["B", "4e", 0.3239, 0.0491, 0.6478], ["B", "4e", 0.4866, 0.6599, 0.7685], ["O", "4e", 0.0099, 0.1912, 0.3204], ["O", "4e", 0.0921, 0.6659, 0.8764], ["O", "4e", 0.1082, 0.0813, 0.5249], ["O", "4e", 0.2149, 0.0718, 0.0677], ["O", "4e", 0.2724, 0.6905, 0.5745], ["O", "4e", 0.3, 0.1884, 0.7257], ["O", "4e", 0.3337, 0.5217, 0.1632], ["O", "4e", 0.3902, 0.6721, 0.282], ["O", "4e", 0.4733, 0.5855, 0.7393], ["O", "4e", 0.5023, 0.6781, 0.9968]], "relaxed_in": "r²SCAN+rVV10", "starting_structure": "a measured one from the Crystallography Open Database"}, "ground_state": {"method": "r²SCAN+rVV10", "program": "our DFT code", "energy_above_hull_meV_per_atom": 8, "magnetic_order": "none"}, "notes_on_the_results": {"notes": ["Charges from +1 to −1 were calculated, in a supercell of 228 atoms whose images lie 11.2 Å apart. There, at one mean-value k-point, away from Γ, VASP relaxed 13 defect structures with PBEsol, and then, with r²SCAN+rVV10, the best at each charge that the defect held. A relaxation stops, often at its first step in the second functional, once it is predicted to gain under 4 meV more in the first or 8 meV in the second, and that gain is counted. One that runs out of steps may have up to 50 meV left. The size correction (after Kumagai and Oba) uses a static permittivity of 6.0 to 8.0 by axis. Of three sites it is on the one that is lowest at a charge of +1, by 0.63 and 1.35 eV in PBEsol. Its other charges were started only there, and on another site its levels may differ. Of the five sites that B has, only three were calculated.", "VASP then ran HSE06 on three of the defect's structures and on the perfect cell, with the atoms held. Those are the states that were stable in r²SCAN or might become so, and the hybrid hasn't tested any other charge. The valence-band top is the perfect cell's highest level, moved by r²SCAN's step from its k-point to the true top, and the gap of 7.3 eV is HSE06's by our DFT code.", "As the Fermi level rises through the gap, the defect's charge goes from +1 to −1. (+1/−1) lies 4.77 eV above the valence-band top and 2.55 eV below the conduction-band bottom. It takes more than one electron at once (negative U), and there the charge 0 lies 1.13 eV higher.", "Counting from the valence-band top, the study from r²SCAN+rVV10's energies, in the same gap, has (+1/−1) at 4.64 eV.", "At a charge of +1, it has 4 O at 1.61 to 1.66 Å, where B had 3 O at 1.35 to 1.38 Å, and lies 0.7 Å off the site, and one H atom has moved 2.0 Å off its site. At a charge of −1, it has 1 H at 1.45 Å and 3 O at 1.62 to 1.65 Å, where B had 3 O at 1.35 to 1.38 Å, and lies 0.5 Å off the site, and one H atom has moved 1.7 Å off its site.", "HSE06 often makes so wide a gap too narrow, by a few tenths of an eV or, in the widest, by over 2 eV, so levels may lie further from one edge or both than is given, and one just inside the true gap may be missed."], "on_the_method": {"known_error": "Twenty donors' levels were 0.13 eV from measured ones on average, but the eight deeper than 0.1 eV were 0.3 off and the worst 1.2."}}, "run_times": {"this_property": ["Our DFT code, r²SCAN single point, 2 runs (76 atoms): 13 s (12 k-points) and 36 s (72 k-points) on 16 vCPUs (AMD EPYC).", "Our DFT code, r²SCAN single point with band energies, 4 runs (76 atoms): from 15 s (12 k-points, bands at 10 k-points) to 41 s (12 k-points, bands at 54 k-points) on 16 vCPUs (AMD EPYC), summing to 97 s.", "Our DFT code, HSE06 single point with band energies (76 atoms, 9 k-points, bands at 1 k-point): 2.4 min on 32 vCPUs (AMD EPYC).", "Our DFT code, r²SCAN DFPT Γ-point phonons, permittivity and Born charges with their ground state (76 atoms, 12 k-points, further k-points of its own for the field's response): 4.3 min on 16 vCPUs (AMD EPYC).", "pydefect, finite-size charge corrections, 14 runs: 2 to 4 s each on 4 vCPUs, summing to 42 s.", "Its runs, timed or not, include those on the perfect crystal, and the semilocal search for the defect's structures."]}}